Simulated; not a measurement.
{"formula": "CdSnAs2", "space_group": "I-42d", "property": "the elastic constants, and the bulk, shear and Young's moduli, in a hybrid", "method": {"name": "small strains in a hybrid, starting from the crystal as relaxed in r²SCANh", "program": "dft", "run_in": "r²SCANh", "as_run": ["The DFT code strained the relaxed crystal in r²SCANh. Its stresses are corrected for a coarse k-mesh by runs of r²SCAN. r²SCAN has next to no gap there, so that correction is rough. With unscreened exchange a metal's shear constants may be further off."], "in_general": "The crystal is strained slightly along each independent direction, in the hybrid that relaxed it and its own magnetic order. Each cell's atoms are relaxed on a coarse k-mesh, and r²SCAN's change of stress on a fine one corrects for that, except in a magnetic or correlated insulator, or where a strain nearly closes r²SCAN's gap. The moduli are Hill's means at 0 K. The DFT code relaxes the crystal and each strained cell's atoms, and gives the stresses. Our own scripts combine them and fit the constants.", "caveats": ["Those differ slightly, which adds to the error of any difference between the runs, and can by itself fail a check."]}, "caution": "Some of these results are doubtful; see the notes after them.", "structure": {"cell": {"a": 6.132, "c": 11.96}, "sites": [["Cd", "4a", 0, 0, 0], ["Sn", "4b", 0, 0, 0.5], ["As", "8d", 0.2554, 0.25, 0.125]], "relaxed_in": "r²SCANh", "starting_structure": "a calculated one from the Materials Project"}, "values": {"bulk_modulus_in_GPa": 57, "shear_modulus_in_GPa": 27, "Young's_modulus_in_GPa": 70}, "notes_on_the_results": {"notes": ["The DFT code strained the relaxed crystal in r²SCANh. Its stresses are corrected for a coarse k-mesh by runs of r²SCAN. r²SCAN has next to no gap there, so that correction is rough. With unscreened exchange a metal's shear constants may be further off.", "Elastic constants in GPa (atoms relaxed under strains of about 2%, x along a and y in the plane of a and b): C₁₁ = 81.2, C₁₂ = 44.9, C₁₃ = 46.0, C₃₃ = 78.4, C₄₄ = 37.0, C₆₆ = 35.5.", "A polycrystal, by Hill's mean: bulk modulus 57.2 GPa, shear modulus 27.0 GPa, Young's modulus 70.1 GPa, Poisson's ratio 0.30.", "With 147 k-points on the coarse mesh in place of 75, the bulk and shear moduli are 57.4 and 27.0 GPa, and single strains' stiffnesses move by up to 1%.", "Held at the hybrid's lattice and not its own, and with its atoms relaxed, r²SCAN gives a bulk modulus of 57.5 GPa and a shear modulus of 25.7 GPa."], "on_the_method": {"caveats": ["With 147 k-points on the coarse mesh in place of 75, the bulk and shear moduli are 57.4 and 27.0 GPa, and single strains' stiffnesses move by up to 1%."]}}, "run_times": {"this_calculation": ["r²SCAN relaxation in a fixed cell for the elastic constants, 5 runs (8 atoms, 11×11×11 k-mesh): from 67 s (3 steps) to 5.8 min (5 steps) on 16 vCPUs, summing to 17 min.", "r²SCANh relaxation in a fixed cell for the elastic constants (8 atoms, 75 k-points, 3 steps): 12 min on 16 vCPUs (Intel Xeon).", "r²SCANh relaxation in a fixed cell for the elastic constants, 3 runs (8 atoms, 75 k-points, 3 steps): 26 to 36 s each on 16 vCPUs (AMD EPYC), summing to 93 s.", "r²SCAN single point for the elastic constants, 8 runs (8 atoms): from 8 s (75 k-points) to 17 s (147 k-points) on 4 vCPUs (AMD EPYC), summing to 1.7 min.", "r²SCAN single point for the elastic constants, 4 runs (8 atoms, 11×11×11 k-mesh): 15 to 35 s each on 16 vCPUs (AMD EPYC), summing to 95 s.", "r²SCANh single point for the elastic constants (8 atoms, 147 k-points): 2.0 h on 16 vCPUs (AMD EPYC).", "r²SCANh single point for the elastic constants, 3 runs (8 atoms, 147 k-points): 53 to 78 s each on 16 vCPUs, summing to 3.2 min.", "Together these used 42 vCPU-hours."]}}